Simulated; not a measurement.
{"formula": "CsAs4F13", "space_group": "I-4", "property": "Seebeck coefficient against doping and temperature", "of": {"carriers": "holes"}, "method": {"name": "Boltzmann equation at a constant relaxation time, on r²SCAN's bands with spin–orbit coupling", "program": "The DFT code and BoltzTraP2 26.3.1", "known_error": "In our only tests with gaps over 1 eV in r²SCAN, on three oxides and TiCoSb, whose gaps reach 2.2 eV, it fell short of all 14 measured coefficients, typically by a third."}, "notes": ["BoltzTraP2 interpolated the bands from 39 k-points that symmetry leaves distinct, and misses further points near the edges by about 1 meV.", "Each mass is that of one parabolic band with as many holes and the same conductivity or Seebeck coefficient.", "The values without an axis are for grains of all orientations side by side.", "While one sign of carrier conducts, the coefficient depends on how the relaxation time changes with energy, and not on its length. The second set of values has scattering in proportion to the density of states, which in doped crystals missed measurements by more, nearly always falling short, and sometimes had the wrong sign.", "Doping only moves the Fermi level in the static crystal's bands, which is crude at 10²¹ per cm³. Phonon drag and polarons are left out, and whether the crystal can be so doped or so heated isn't calculated.", "The remaining notes are on the crystal's structure and ground state.", "The gap of a halide in r²SCAN is typically 25 to 35% too narrow, by our tests."], "caution": "Some of these results are doubtful; see the notes after them.", "values": {"net_doping_per_cm3": [1e+18, 1e+19, 1e+20, 1e+21], "seebeck_coefficient_microvolt_per_K": {"300 K": [726, 528, 330, 138], "600 K": [779, 580, 382, 183], "900 K": [811, 613, 414, 216]}, "seebeck_coefficient_with_scattering_by_density_of_states_microvolt_per_K": {"300 K": [684, 486, 291, 122], "600 K": [781, 583, 385, 196], "900 K": [818, 620, 422, 225]}, "seebeck_coefficient_by_axis_microvolt_per_K": {"a": {"300 K": [730, 532, 334, 143], "600 K": [785, 587, 388, 190], "900 K": [818, 620, 422, 224]}, "c": {"300 K": [713, 514, 317, 124], "600 K": [756, 558, 359, 156], "900 K": [778, 580, 381, 178]}}, "conductivity_over_relaxation_time_1e18_per_ohm_m_s": {"300 K": [0.0036, 0.036, 0.35, 3.2], "600 K": [0.0026, 0.026, 0.26, 2.4], "900 K": [0.0021, 0.021, 0.21, 2.0]}, "conductivity_over_relaxation_time_by_axis_1e18_per_ohm_m_s": {"a": {"300 K": [0.004, 0.04, 0.4, 3.7], "600 K": [0.0031, 0.031, 0.31, 2.8], "900 K": [0.0026, 0.026, 0.26, 2.4]}, "c": {"300 K": [0.0026, 0.026, 0.26, 2.2], "600 K": [0.0017, 0.017, 0.17, 1.4], "900 K": [0.0012, 0.012, 0.12, 1.1]}}, "fermi_level_below_the_valence_band_top_eV": {"300 K": [-0.16, -0.1, -0.04, 0.03], "600 K": [-0.37, -0.25, -0.13, 0.0], "900 K": [-0.6, -0.42, -0.24, -0.05]}, "conductivity_mass_in_electron_masses": {"300 K": [7.9, 7.9, 8.0, 8.9], "600 K": [11, 11, 11, 12], "900 K": [13, 13, 13, 14]}, "seebeck_mass_in_electron_masses": {"300 K": [6.0, 6.0, 6.0, 5.5], "600 K": [4.6, 4.6, 4.5, 4.1], "900 K": [3.9, 3.9, 3.9, 3.7]}, "highest_power_factor_over_relaxation_time_1e10_W_per_m_K2_s": {"300 K": 6.5, "600 K": 7.9, "900 K": 9.2}, "doping_at_that_power_factor_per_cm3": {"300 K": 6e+20, "600 K": 9e+20, "900 K": 1e+21}, "seebeck_coefficient_at_that_power_factor_microvolt_per_K": {"300 K": 176, "600 K": 193, "900 K": 216}, "gap_of_these_bands_eV": 5.83}, "structure": {"cell": {"a": 9.503, "c": 6.759}, "sites": [["Cs", "2a", 0, 0, 0], ["As", "8g", 0.0137, 0.3055, 0.4844], ["F", "2c", 0, 0.5, 0.25], ["F", "8g", 0.0764, 0.1658, 0.6367], ["F", "8g", 0.0835, 0.6463, 0.9237], ["F", "8g", 0.1141, 0.2409, 0.2885]], "relaxed_in": "r²SCAN", "starting_structure": "a measured one from the Crystallography Open Database"}, "ground_state": {"method": "r²SCAN", "program": "dft", "energy_above_hull_meV_per_atom": 0, "magnetic_order": "none"}, "notes_on_the_results": {"notes": ["The holes are so heavy that they may hop rather than move in bands, which the calculation assumes.", "The bands have a gap of 5.83 eV, against a gap of 5.84 eV without spin–orbit coupling.", "Within 0.3 eV of their top, the valence bands have maxima at Γ (one valley) and at the zone-boundary point k = (0.5, 0.5, 0) (one valley, 0.21 eV lower). Here k is in the reciprocal axes of the conventional cell. Valleys with a barrier of under 15 meV between them count as one.", "The highest power factor is sought among the dopings of 10¹⁷ to 10²¹ per cm³ that give the coefficient the carriers' own sign, and leave the Fermi level within 0.5 eV of the gap. At 900 K it is still rising at one of those limits."]}, "run_times": {"this_property": ["r²SCAN+SOC single point with band energies, 2 runs (18 atoms, 32 k-points): 27 s (bands at 28 k-points) and 37 s (bands at 51 k-points) on 16 vCPUs (AMD EPYC).", "BoltzTraP2, band interpolation and Boltzmann transport (18 atoms, 18 bands, 39 irreducible k-points): 4 s on 4 vCPUs (Intel Xeon).", "BoltzTraP2, band interpolation and search for valleys (18 atoms, 18 bands, 39 irreducible k-points): 2 s on 4 vCPUs (Intel Xeon).", "Together these used 17 vCPU-minutes."]}}